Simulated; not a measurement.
{"formula": "LaMg2Ni2", "space_group": "C2/m", "property": "surface energy and work function", "of": {"face": "(1 0 0)", "terminations": ["La, with Mg at 1.57 Å beneath it as cut", "Mg, with Ni at 0.60 Å beneath it as cut"]}, "method": {"name": "r²SCAN on a slab", "program": "dft", "known_error": "In our r²SCAN tests, work functions were 0.2 eV too low on average and up to 0.7 (37 faces of 16 crystals), and five elements' mean surface energies within 21% of measurement; compounds' are untested."}, "notes": ["The slab has no spin, so any moment that Ni would take up at the face is left out.", "The surface stress is rough: in our test on one face of a metal, it went from 0.8 to 1.9 N/m with the mesh and the thickness.", "The cut breaks 24.2 La–Mg (3.62 to 3.66 Å), 14.5 La–Ni (2.93 to 3.01 Å) and 4.8 Mg–Mg (3.14 Å) bonds per nm², for the two new faces together.", "The slab's two sides differ, so its energy and stress are their means, and any pair of numbers is in the order of the terminations.", "The slab is bare and stoichiometric. A learned potential (PET-OMat) chose its cut and starting positions, from which r²SCAN relaxed it, with its middle held. A reconstruction may have been missed, and no other thickness was tried."], "values": {"mean_surface_energy_J_per_m2": 0.99, "work_function_eV": [2.62, 3.41], "mean_tensile_surface_stress_averaged_over_directions_N_per_m": 0.3, "outer_atoms_move_out_from_slab_middle_A": [{"La": -0.25}, {"Mg": -0.02}]}, "structure": {"cell": {"a": 10.151, "b": 3.932, "c": 5.261, "beta": 103.89}, "sites": [["La", "2a", 0, 0, 0], ["Mg", "4i", 0.3405, 0, 0.4202], ["Ni", "4i", 0.2793, 0, 0.8978]], "relaxed_in": "r²SCAN", "starting_structure": "a calculated one from the Alexandria database", "slab": {"atoms": 15, "thickness_A": 14.8, "surface_cell": {"a": 3.93, "b": 5.26, "gamma": 90.0}}}, "ground_state": {"method": "r²SCAN", "program": "dft", "energy_above_hull_meV_per_atom": 13, "magnetic_order": "none"}, "notes_on_the_results": {"notes": ["Another cut of this face gives 1.03 J/m²."]}, "run_times": {"this_property": ["The learned potential PET-OMat, first guess at the structure, which DFT may not use (5 atoms): 8 s on 4 vCPUs (AMD EPYC).", "The learned potential PET-OMat, screening and relaxations of candidate slabs, 4 runs (at most 112 atoms): from 28 s (1 face) to 1.8 min (13 faces) on 16 vCPUs (Intel Xeon), summing to 3.3 min.", "r²SCAN relaxation in a fixed cell, 4 runs (cell with vacuum): from 33 s (15 atoms, 70 k-points, 5 steps) to 86 s (30 atoms, 28 k-points, 4 steps) on 16 vCPUs (Intel Xeon), summing to 3.8 min.", "r²SCAN single point, 8 runs: from 17 s (5 atoms, 2,156 k-points) to 2.5 min (30 atoms, 77 k-points, cell with vacuum) on 16 vCPUs, summing to 7.0 min.", "Together these used 3.8 vCPU-hours.", "These runs were for 4 cuts of its faces together."]}}